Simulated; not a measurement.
{"formula": "CH9Cl2N5", "space_group": "P2_1/c", "property": "refractive index and optical absorption", "method": {"name": "r²SCAN+rVV10 by independent particles, moved to HSE06's gap, without excitons, local fields, phonons or spin–orbit coupling", "program": "dft", "known_error": "In our tests on three crystals of molecules or rare-gas atoms the refractive index was 6 to 9% too high, partly because their relaxed cells are denser than the measured ones."}, "notes": ["The onsets rest on HSE06's gap, which is too narrow in such crystals, and leave out excitons, which lower a real edge and so take back much of that error, or reverse it. In our two tests, that gap lay 0.3 and 0.4 eV above the measured edge of absorption.", "The remaining notes are on the crystal's structure and ground state.", "In a crystal of molecules, the gap in r²SCAN+rVV10 was typically 35 to 45% narrower than by G₀W₀ in our tests."], "structure": {"cell": {"a": 4.52, "b": 21.225, "c": 6.894, "beta": 94.76}, "sites": [["C", "4e", 0.0752, 0.1241, 0.115], ["H", "4e", 0.0076, 0.0786, 0.5559], ["H", "4e", 0.1239, 0.6855, 0.7762], ["H", "4e", 0.1885, 0.7018, 0.4464], ["H", "4e", 0.1939, 0.6452, 0.1695], ["H", "4e", 0.1901, 0.2177, 0.8208], ["H", "4e", 0.2364, 0.0455, 0.4068], ["H", "4e", 0.3029, 0.1218, 0.4861], ["H", "4e", 0.3367, 0.0466, 0.12], ["H", "4e", 0.3635, 0.0978, 0.9262], ["N", "4e", 0.0393, 0.6706, 0.4952], ["N", "4e", 0.0509, 0.6113, 0.2164], ["N", "4e", 0.0587, 0.1784, 0.8188], ["N", "4e", 0.141, 0.0884, 0.4423], ["N", "4e", 0.3001, 0.0904, 0.0623], ["Cl", "4e", 0.3224, 0.5428, 0.7838], ["Cl", "4e", 0.4675, 0.7083, 0.045]], "relaxed_in": "r²SCAN+rVV10", "starting_structure": "a measured one from the Crystallography Open Database"}, "values": {"refractive_index_at_long_wavelengths": 1.67, "electronic_permittivity": 2.78, "refractive_index_at_589_nm": 1.69, "refractive_index_at_589_nm_by_polarisation": {"at 38° from a": 1.65, "along b": 1.7, "at 33° from c": 1.71}, "birefringence_at_long_wavelengths": 0.06, "birefringence_at_589_nm": 0.062, "abbe_number": 48, "onset_of_direct_absorption_at_1_per_μm_eV": 6.28, "onset_above_band_gap_eV": 0.01, "onset_of_direct_absorption_at_10_per_μm_eV": 6.45, "direct_absorption_at_589_nm_per_μm": 0, "efficiency_of_an_ideal_solar_cell_0.5_μm_thick_by_direct_absorption_percent": 0.0}, "ground_state": {"method": "r²SCAN+rVV10", "program": "dft", "energy_above_hull_meV_per_atom": 188, "magnetic_order": "none"}, "notes_on_the_results": {"notes": ["Every transition is moved up by 1.04 eV, which makes the least direct gap 6.28 eV, as in HSE06. That is also its band gap.", "The transition across r²SCAN+rVV10's least direct gap, at Γ, is weak: its Kane energy 2|p|²/m is 0.33 eV, as a mean over polarisations. Several states lie at each end, and the Kane energy is summed over those at one end. The first transition at that point whose mean Kane energy is 1 eV or more lies 0.20 eV higher.", "Some polarisation reaches 1 per μm at 6.28 eV, and at 6.48 eV all of them do, a spread of 0.19 eV. The first polarisation lies along b and the last at 23° from a, 90° apart.", "Up to 13 eV, the mean ε₂, smoothed by 0.1 eV, has peaks of 1.8 at 7.0 eV, 1.8 at 8.1 eV and 3.7 at 10.8 eV."]}, "run_times": {"this_property": ["HSE06 single point with band energies (68 atoms, 12 k-points, bands at 7 k-points): 41 s on 32 vCPUs (Intel Xeon).", "r²SCAN+rVV10 single point with independent-particle optics (68 atoms, 24 k-points, 266 bands, k·p interpolation between the k-points): 82 s on 16 vCPUs (Intel Xeon).", "r²SCAN+rVV10 single point with independent-particle optics (68 atoms, 24 k-points, 1 k-point for the optics, 109 empty bands): 1.8 min on 16 vCPUs (Intel Xeon).", "Together these used 72 vCPU-minutes."]}}